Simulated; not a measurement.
{"material": "amorphous Mo₄₄B₄₀Ti₁₀W₆", "nominal_atomic_percent": {"B": 40.0, "Mo": 44.0, "Ti": 10.0, "W": 6.0}, "how_its_cells_were_made": "The learned potential PET-MAD-S 1.6 cooled 6 melts of about 100 atoms (starting temperature 3700 to 4200 K) at 100 to 120 K/ps, with its pressure corrected to DFT's, to 45% of their starting temperature, and then to 300 K in a few ps. VASP, in r²SCAN at one k-point, without spin, then relaxed each glass's atoms and volume at 0 K. So fast a quench leaves more disorder than a real glass has, and the composition may really crystallise or unmix.", "cell": "Number 4 of 6. One cell's values scatter about the glass's.", "atoms_in_the_cell": {"B": 40, "Mo": 44, "Ti": 10, "W": 6}, "structure": {"method": "A learned potential's quench, relaxed in r²SCAN by VASP.", "cubic_cell_side_angstrom": 10.617, "positions_angstrom": {"B": [[9.13, 6.46, 5.06], [0.07, 6.05, 9.97], [1.88, 5.52, 10.46], [1.17, 2.2, 3.82], [0.64, 1.71, 7.98], [8.26, 6.77, 6.6], [1.8, 6.53, 3.37], [2.23, 3.61, 4.17], [6.2, 10.05, 10.34], [7.53, 6.33, 10.31], [0.63, 0.94, 4.97], [9.1, 9.12, 7.35], [0.31, 5.81, 2.49], [10.4, 5.77, 8.24], [9.82, 2.78, 7.65], [8.06, 7.4, 3.21], [7.76, 3.84, 4.94], [3.61, 2.01, 6.7], [8.34, 1.27, 2.96], [2.06, 8.26, 3.6], [5.2, 0.14, 3.94], [10.56, 8.47, 10.36], [0.99, 2.56, 0.21], [4.82, 7.38, 5.16], [6.8, 3.52, 8.84], [4.75, 6.11, 6.35], [1.77, 8.62, 7.12], [8.65, 1.0, 1.17], [9.76, 0.05, 4.43], [6.73, 4.26, 3.57], [4.63, 9.13, 0.06], [2.53, 9.47, 8.49], [4.94, 2.84, 5.98], [1.03, 5.33, 6.97], [4.4, 5.13, 1.71], [3.74, 8.32, 9.35], [8.17, 5.12, 0.78], [5.25, 4.49, 6.6], [4.53, 1.1, 2.64], [2.41, 2.51, 7.82]], "Mo": [[10.41, 4.46, 0.83], [1.6, 7.29, 8.92], [10.32, 2.33, 2.09], [6.32, 2.25, 4.2], [0.57, 5.1, 4.62], [9.0, 7.44, 8.84], [5.93, 4.75, 10.44], [9.18, 7.09, 1.12], [5.27, 0.51, 6.3], [10.53, 7.28, 6.63], [9.72, 0.65, 6.68], [0.16, 0.14, 0.69], [8.43, 9.72, 10.53], [6.97, 1.7, 10.11], [8.6, 8.66, 5.21], [2.33, 4.76, 2.19], [5.11, 3.11, 2.0], [3.99, 7.0, 3.09], [0.21, 9.82, 8.56], [8.82, 9.55, 2.57], [9.38, 2.42, 4.5], [2.34, 9.48, 0.09], [3.63, 9.33, 4.86], [7.38, 10.4, 8.16], [4.62, 10.39, 8.71], [2.19, 1.21, 9.54], [4.79, 2.93, 8.38], [8.73, 4.37, 9.27], [3.03, 4.21, 6.37], [6.68, 5.62, 7.88], [6.17, 8.65, 3.82], [2.48, 6.83, 5.61], [2.41, 1.74, 1.81], [0.82, 9.32, 5.31], [3.32, 3.73, 10.54], [7.75, 3.12, 1.68], [6.47, 5.89, 2.15], [10.46, 7.61, 3.66], [2.22, 0.33, 6.8], [0.92, 2.86, 6.08], [8.89, 5.13, 3.24], [1.34, 7.39, 1.28], [6.4, 8.29, 1.31], [9.7, 1.82, 9.7]], "Ti": [[1.14, 10.37, 3.04], [3.38, 1.72, 4.45], [3.88, 9.57, 2.26], [6.05, 7.89, 9.33], [6.52, 8.37, 6.66], [3.84, 6.84, 0.41], [7.5, 0.22, 4.9], [6.81, 6.05, 5.01], [3.73, 5.69, 8.54], [7.4, 2.54, 6.93]], "W": [[4.46, 4.6, 4.16], [0.98, 3.96, 8.84], [4.49, 1.08, 0.3], [3.97, 8.31, 7.16], [6.56, 0.36, 2.0], [9.25, 4.66, 6.44]]}}, "density": {"method": "The volume that VASP's r²SCAN gave after the learned potential's quench.", "known_error": "Against 31 measured amorphous metals it was 3% high on average, and its root-mean-square error in a change was 9%.", "g_per_cm3": 8.65}, "resistivity": {"method": "Calculated by the Kubo–Greenwood formula, in r²SCAN without spin, by our plane-wave PAW DFT code, at 500 eV on a shifted 3×3×3 mesh. The formula's delta function is broadened to a half-width of 0.1 eV at 1/e of its height. The conductivity is averaged over the axes. The structure is VASP's relaxed one, with no thermal motion, so the temperature enters only by the Fermi function. Spin–orbit coupling, localisation beyond the cell, and a real sample's impurities, voids and surfaces are left out.", "known_error": "It narrowly missed our bar on 93 measured amorphous metals with under 40% of Mn, Fe and Co. It was about 10% low on average, and the root-mean-square error of the logarithm was 26% (32% among films), against 53% for one constant. By a split made afterwards, the 71 that are based on transition metals give 21% against 28%, with 83% of clearly different pairs in the right order, where our bar is 85%. All ten that measure over 300 µΩ cm came out at 0.4 to 0.7 of that. Only one of the 93 held nitrogen, and none was a boride or phosphide of an early transition metal.", "cautions": ["Some of these results are doubtful; see the notes after them."], "at_300_k_microohm_cm": 156.0, "at_other_broadenings_microohm_cm": {"0.05 eV": 153.0, "0.2 eV": 153.0, "0.4 eV": 148.0}, "notes_on_the_results": {"cautions": ["In this cell, the program found no broadening at which the conductivity is level at 300 K.", "Among the checked alloys that were calculated at 100 to 200 µΩ cm, one constant did as well as this method (22%), so a small difference from another such alloy may not be real."]}}, "density_of_states": {"method": "Our sums over the same levels, in r²SCAN without spin, by our plane-wave PAW DFT code, each broadened by exp(−x²/s²) with s = 0.15 eV, and counting both spins.", "known_error": "It wasn't checked against measurements. A measured Sommerfeld coefficient is larger than the bare one, by the electrons' coupling to vibrations and spins.", "at_the_fermi_level_per_ev_and_atom": 0.48}, "run_times": ["r²SCAN ground state and Kubo–Greenwood sums in our DFT code (100 atoms): 108 s on 16 vCPUs (AMD EPYC)."]}